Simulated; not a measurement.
{"material": "amorphous As₁₇Ge₁₄Se₆₉", "family": "selector and phase-change alloys", "design": {"base": "Se", "second": "As", "second_percent": 17, "third": "Ge", "third_percent": 14, "fourth": null, "fourth_percent": 0}, "nominal_atomic_percent": {"As": 17.0, "Ge": 14.0, "Se": 69.0}, "method": "One cell of this glass, which learned potentials quenched from the melt and DFT then relaxed. One cell's values scatter about the glass's. The melts were cooled under a load, which was chosen to bring six trial glasses near their measured densities. So fast a quench leaves more disorder than a real glass has, and the composition may really crystallise or unmix. VASP then calculated the cells in r²SCAN+rVV10 at one k-point, without spin. A cell counts as relaxed if no force is over 0.15 eV/Å. A learned potential proposes how the ions follow a strain or a field, and directions in which it slides are pinned. That can leave one cell's modulus a fifth too high. The moduli are Voigt's averages, an upper bound. Neighbours are counted within 0.4 Å of the sum of their covalent radii but not across four-membered rings, and their means are over the atoms. The mean bond length averages each kind of bond's median. The formation energy is from the elements' crystals and molecules, whose runs had their own cutoff and k-meshes, with no correction. The electrons' responses are plain r²SCAN's. The spectrum is of independent electrons on a finer mesh, with the empty bands raised by HSE06's shift. Tauc's line is fitted where α is 100,000 to 400,000 per cm. The index is at 1550 nm, from that spectrum alone. The index leaves out the defects' absorption, below the Tauc gap or under 0.25 eV in r²SCAN. A nearly gapless cell's index can be a fifth from the others'.", "check_against_measurements": {"summary": "Against measurements on chalcogenide films and glasses, this method's mean error, and its root-mean-square error in a change, were: density 3% low and 4% (32 cases, and 1 with no value); Young's modulus 14% low and 20% (32 cases); index 7% high and 11% (18 cases); dielectric constant κ 4% high and 24% (8 cases, and 2 with no value); Tauc gap 22% low and 29% (27 cases). Over amorphous materials of all sorts, they were 1% high and 2% for 50 bond lengths, and 1% high and 13% for 53 coordination numbers. Between like materials the Tauc gap did no better than predicting no change. There were too few cases to judge dielectric constant κ. No formation energy or thermal conductivity was compared.", "properties": {"density": {"bar": "met", "least_change_taken_as_resolved": "10%"}, "Young's modulus": {"bar": "missed, with an error in a change of 20%, against a bar of 13% and 44% for predicting no change", "least_change_taken_as_resolved": "22%"}, "refractive index": {"bar": "missed, with an error in a change of 11%, against a bar of 3.5% and 22% for predicting no change", "least_change_taken_as_resolved": "13%"}, "mean bond length": {"bar": "missed, with an error in a change of 2.7% among films, against a bar of 2% and 22% for predicting no change", "least_change_taken_as_resolved": "4%"}, "mean coordination number": {"bar": "missed, with an error in a change of 13% (15% among films), against a bar of 10% and 69% for predicting no change", "least_change_taken_as_resolved": "17%"}}, "failed": {"Tauc gap, between like materials": "an error in a change of 29%, against a bar of 9% and 24% for predicting no change"}}, "atoms_in_the_cell": {"As": 18, "Ge": 14, "Se": 71}, "density_g_per_cm3": 4.219, "youngs_modulus_gpa": 12.75, "mean_coordination": 2.447, "mean_bond_length_angstrom": 2.395, "formation_energy_ev_per_atom": -0.1, "static_dielectric_constant": 8.355, "refractive_index": 2.547, "tauc_gap_ev": 1.737, "bulk_modulus_gpa": 10.232, "shear_modulus_gpa": 4.933, "electronic_dielectric_constant": 6.401, "hse06_gap_between_levels_at_gamma_ev": 1.898, "failures": [], "structure_from_the_learned_potential": {"cubic_cell_side_angstrom": 14.564, "positions_angstrom": {"As": [[9.246, 10.813, 6.533], [0.903, 9.591, 5.191], [8.089, 9.672, 4.583], [9.026, 8.941, 12.75], [12.528, 7.118, 0.16], [9.23, 5.812, 6.353], [12.747, 11.79, 6.559], [3.863, 7.582, 5.516], [11.563, 0.041, 4.718], [4.499, 6.309, 8.983], [1.428, 4.213, 10.166], [1.921, 4.396, 4.925], [14.064, 9.809, 12.098], [1.771, 11.384, 2.493], [13.076, 2.383, 11.146], [7.918, 14.137, 6.882], [4.256, 12.911, 8.71], [11.862, 7.949, 5.911]], "Ge": [[1.93, 11.55, 11.036], [9.999, 9.624, 9.852], [9.633, 9.057, 1.438], [13.042, 5.563, 7.687], [3.24, 13.43, 0.72], [4.944, 3.884, 9.292], [6.677, 3.993, 5.981], [7.102, 6.498, 0.49], [6.491, 0.149, 0.59], [14.331, 4.092, 14.103], [6.255, 5.583, 12.177], [4.952, 13.14, 12.178], [8.021, 3.166, 1.507], [4.63, 10.546, 4.467]], "Se": [[3.342, 2.455, 4.679], [8.292, 10.625, 11.16], [4.141, 10.959, 11.692], [2.058, 13.42, 9.584], [11.764, 0.305, 2.34], [9.515, 1.145, 9.607], [9.237, 13.492, 4.961], [6.545, 2.762, 7.975], [7.51, 5.286, 2.481], [3.453, 11.073, 0.771], [4.793, 14.406, 2.204], [6.857, 6.32, 6.438], [8.961, 3.598, 5.398], [4.812, 9.549, 6.617], [6.689, 11.41, 3.698], [0.507, 4.359, 7.912], [0.284, 12.047, 12.642], [10.167, 3.247, 0.458], [4.109, 0.139, 7.11], [14.373, 3.234, 4.512], [2.297, 5.528, 2.845], [7.505, 11.905, 7.736], [0.481, 0.25, 6.945], [2.715, 6.21, 10.604], [8.137, 1.465, 3.168], [10.706, 6.962, 1.743], [11.838, 11.133, 9.524], [1.044, 9.496, 10.259], [2.722, 3.715, 1.356], [13.272, 9.151, 4.36], [10.619, 7.861, 11.274], [0.315, 0.94, 4.711], [9.46, 5.393, 8.731], [2.932, 2.645, 9.12], [4.969, 6.377, 14.023], [3.868, 8.604, 3.312], [6.296, 7.096, 10.345], [9.997, 10.413, 3.334], [13.479, 5.285, 1.397], [3.315, 14.53, 13.182], [14.018, 8.883, 0.932], [11.436, 4.17, 8.766], [1.563, 7.579, 6.31], [8.61, 14.404, 1.545], [14.257, 1.742, 14.493], [0.371, 1.351, 12.268], [11.387, 12.862, 11.105], [11.464, 1.315, 12.548], [5.83, 14.254, 5.583], [5.23, 3.704, 4.082], [8.397, 5.599, 13.261], [5.662, 14.226, 10.211], [13.082, 4.598, 12.142], [2.091, 4.646, 13.894], [11.639, 2.683, 2.173], [12.994, 7.921, 8.062], [1.092, 13.579, 1.681], [0.417, 11.067, 7.029], [10.471, 10.275, 14.163], [0.788, 8.429, 13.619], [12.979, 13.966, 7.682], [6.383, 2.456, 14.5], [6.77, 12.891, 13.644], [9.586, 2.34, 11.643], [3.029, 12.286, 4.368], [5.73, 3.4, 11.477], [9.239, 13.593, 10.555], [12.51, 5.666, 5.366], [12.807, 12.623, 4.271], [8.999, 8.792, 7.875], [7.269, 8.763, 1.158]]}}, "structure_relaxed_by_dft": {"cubic_cell_side_angstrom": 14.639, "positions_angstrom": {"As": [[9.284, 10.857, 6.54], [0.933, 9.663, 5.201], [8.122, 9.733, 4.556], [8.934, 8.896, 12.8], [12.629, 7.168, 0.275], [9.243, 5.86, 6.17], [12.818, 11.775, 6.483], [3.922, 7.632, 5.493], [11.64, 0.048, 4.704], [4.501, 6.307, 9.077], [1.391, 4.229, 10.12], [2.004, 4.4, 4.951], [14.125, 9.882, 12.206], [1.722, 11.578, 2.587], [13.246, 2.531, 11.195], [7.966, 14.253, 6.852], [4.282, 12.986, 8.812], [11.875, 8.073, 5.923]], "Ge": [[1.948, 11.652, 11.153], [9.867, 9.651, 9.836], [9.704, 8.99, 1.476], [13.062, 5.64, 7.732], [3.263, 13.592, 0.772], [4.97, 3.894, 9.372], [6.679, 3.983, 6.012], [7.201, 6.415, 0.552], [6.562, 0.156, 0.642], [14.47, 4.118, 14.231], [6.298, 5.569, 12.282], [4.962, 13.256, 12.293], [8.199, 3.115, 1.551], [4.689, 10.633, 4.443]], "Se": [[3.378, 2.384, 4.776], [8.233, 10.625, 11.244], [4.153, 11.066, 11.848], [2.067, 13.496, 9.666], [11.88, 0.338, 2.329], [9.416, 1.108, 9.623], [9.373, 13.483, 5.027], [6.622, 2.831, 8.061], [7.637, 5.22, 2.546], [3.354, 11.212, 0.838], [4.827, 14.579, 2.242], [6.839, 6.323, 6.409], [8.967, 3.559, 5.427], [4.962, 9.585, 6.556], [6.741, 11.482, 3.642], [0.51, 4.531, 7.872], [0.287, 12.114, 12.762], [10.324, 3.242, 0.474], [4.234, 0.197, 7.225], [14.508, 3.253, 4.525], [2.439, 5.52, 2.885], [7.548, 11.998, 7.688], [0.377, 0.225, 6.969], [2.698, 6.17, 10.696], [8.334, 1.426, 3.221], [10.82, 6.93, 1.867], [11.643, 11.202, 9.385], [1.03, 9.615, 10.358], [2.751, 3.655, 1.43], [13.365, 9.191, 4.377], [10.439, 7.83, 11.219], [0.344, 0.956, 4.733], [9.555, 5.599, 8.576], [2.94, 2.71, 9.051], [5.056, 6.287, 14.192], [3.884, 8.691, 3.303], [6.243, 7.137, 10.477], [10.052, 10.439, 3.314], [13.701, 5.36, 1.46], [3.345, 0.035, 13.292], [14.134, 8.957, 0.995], [11.456, 4.28, 8.827], [1.637, 7.682, 6.341], [8.665, 14.39, 1.601], [14.297, 1.748, 14.565], [0.403, 1.428, 12.35], [11.334, 12.863, 11.049], [11.567, 1.412, 12.484], [5.82, 14.267, 5.607], [5.302, 3.536, 4.108], [8.47, 5.577, 13.333], [5.641, 14.342, 10.309], [13.24, 4.716, 12.268], [2.181, 4.525, 13.996], [11.794, 2.703, 2.209], [12.986, 8.007, 8.079], [1.119, 13.784, 1.764], [0.422, 11.161, 7.015], [10.513, 10.11, 14.197], [0.765, 8.484, 13.722], [12.945, 13.963, 7.63], [6.557, 2.45, 14.594], [6.783, 12.989, 13.752], [9.66, 2.4, 11.605], [3.095, 12.386, 4.455], [5.745, 3.391, 11.56], [9.171, 13.666, 10.651], [12.427, 5.738, 5.426], [12.863, 12.688, 4.208], [8.823, 8.865, 7.869], [7.354, 8.69, 1.223]]}}, "run_times": ["melt and quench on a learned NEP in LAMMPS, and an anneal on PET-MAD-S 1.6, 6 runs (97 to 103 atoms): 1,070 to 1,541 s each on 4 vCPUs (AMD EPYC).", "r²SCAN+rVV10 relaxation in VASP, 6 runs (97 to 103 atoms): 416 to 2,068 s each on 16 vCPUs (AMD EPYC, Intel Xeon).", "r²SCAN response to a field in VASP, 3 runs (97 to 103 atoms): 1,708 to 2,822 s each on 16 vCPUs (AMD EPYC).", "r²SCAN+rVV10 force constants in VASP, 3 runs (97 to 103 atoms): 502 to 873 s each on 16 vCPUs (AMD EPYC).", "r²SCAN+rVV10 elastic constants in VASP, 6 runs (97 to 103 atoms): 835 to 1,586 s each on 16 vCPUs (AMD EPYC, Intel Xeon).", "HSE06 levels in VASP, 4 runs (97 to 103 atoms): 179 to 1,225 s each on 16 vCPUs (AMD EPYC, Intel Xeon).", "r²SCAN optical spectrum in VASP, 4 runs (97 to 103 atoms): 595 to 835 s each on 16 vCPUs (AMD EPYC).", "r²SCAN response to a field in VASP, with no result: 288 s on 16 vCPUs (AMD EPYC)."]}